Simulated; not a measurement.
{"series": "cyclo[C(CH3)(SiI3)CHCHCHCH]* → (MeCp)* + SiI3* (MeCp is methylcyclopentadienyl, C6H7), on the clean faces of conductors", "what_changes": "the face", "about": "These values are gathered from the members' own records, and the series may have further members that aren't given here. A pair of members is compared in the methods that have both. The methods disagree on it if two put it in opposite orders, each by more than any stated margin, and it's otherwise too close to tell if one is within that margin. Signs are counted likewise. A percentage is null where the mean size is within the margin. Agreement between methods doesn't show that they're right.", "quantities": [{"quantity": "the reaction's energy, in eV", "methods_and_checks": ["Plane-wave PAW DFT. rev-vdW-DF2 made the structures and vibrations, from starts that learned potentials proposed, and r²SCAN+rVV10, optB88-vdW and RPBE are single points on those structures. optB88-vdW is close kin to rev-vdW-DF2, so their agreement shows little, and RPBE has no dispersion, so it binds large fragments too weakly. A star marks what is adsorbed. Each fragment is alone in its cell on a clean face, where a film that grows is crowded and rough. Energies are electronic, with no zero-point energy unless they say so. Against 9 binding energies of H, O and small molecules on Ru, Rh and Ir, derived from measurements, the mean absolute error was 0.33 eV (29% of the mean size) in rev-vdW-DF2, 0.49 (43%) in r²SCAN+rVV10, 0.33 (29%) in optB88-vdW and 0.29 (25%) in RPBE. In rev-vdW-DF2, all of them were too strong. RPBE's error is mostly that of NH₃ and two alkanes, which it binds too weakly or not at all. In rev-vdW-DF2, 7 differences between them of over 0.2 eV (0.61 on average) were 25% off, and 100% had the right sign. So rev-vdW-DF2 missed our pass mark (0.2 eV and 25%, with differences under 50% off and 85% right in sign). Trends between faces are barely tested. No measured case had a halogen, a precursor or a large ligand, or was on Mo or a compound."], "members": [{"member": "HfSi(210)", "rev-vdW-DF2": -1.75, "r²SCAN+rVV10": -1.74, "optB88-vdW": -1.91, "RPBE": -2.12}, {"member": "PtSi(011)", "note": "cyclo[C(CH3)(SiI3)CHCHCHCH]* is taken as it lands from the gas, with no full bond from its Si to the slab. A form with one may be much lower, and may be the one in which it lands on another face. SiI3* has a pose 0.46 eV lower in rev-vdW-DF2 that counts as broken, though its Si–I distance is only 3.31 Å, so its energy depends on where a bond is taken to end.", "rev-vdW-DF2": -0.9, "optB88-vdW": -0.89, "RPBE": -0.92}, {"member": "ZrSi₂(021)", "note": "cyclo[C(CH3)(SiI3)CHCHCHCH]* is taken as it lands from the gas, with no full bond from its Si to the slab. A form with one may be much lower, and may be the one in which it lands on another face.", "rev-vdW-DF2": -1.31, "r²SCAN+rVV10": -1.27, "optB88-vdW": -1.26, "RPBE": -1.07}]}, {"quantity": "the barrier, as the rise from the reactants to the highest of them, the top and the products, in eV", "methods_and_checks": ["Plane-wave PAW DFT. rev-vdW-DF2 made the structures and vibrations, from starts that learned potentials proposed, and r²SCAN+rVV10, optB88-vdW and RPBE are single points on those structures. optB88-vdW is close kin to rev-vdW-DF2, so their agreement shows little, and RPBE has no dispersion, so it binds large fragments too weakly. A star marks what is adsorbed. Each fragment is alone in its cell on a clean face, where a film that grows is crowded and rough. Energies are electronic, with no zero-point energy unless they say so. Against 15 barriers of small molecules on Ru, Rh, Ir and NiAl, derived from measurements (three are those of functionals that match molecular beams, one of them RPBE), the mean absolute error was 0.41 eV (46% of the mean size) in rev-vdW-DF2, 0.50 (55%) in r²SCAN+rVV10, 0.35 (39%) in optB88-vdW and 0.16 (18%) in RPBE. On average rev-vdW-DF2 put the 7 from the gas 0.56 eV (77%) too low, the 5 splittings on the surface 0.29 eV (31%) too low and the 3 recombinations 0.28 eV (22%) too high. In rev-vdW-DF2, 29 differences between them of over 0.2 eV (0.87 on average) were 58% off, and 86% had the right sign. So rev-vdW-DF2 missed our pass mark (0.2 eV and 25%, with differences under 50% off and 85% right in sign). RPBE met it. Trends between faces are barely tested. No measured case had a halogen, a precursor or a large ligand, or was on Mo or a silicide."], "members": [{"member": "HfSi(210)", "note": "Further bonds part past its top. On PET-MAD the molecule broke as it landed in 24 of 112 tries, so it probably also has a faster way to split than this one.", "rev-vdW-DF2": 0.53, "r²SCAN+rVV10": 0.6, "optB88-vdW": 0.44, "RPBE": 0.24}, {"member": "PtSi(011)", "note": "cyclo[C(CH3)(SiI3)CHCHCHCH]* is taken as it lands from the gas, with no full bond from its Si to the slab. A form with one may be much lower, and may be the one in which it lands on another face. SiI3* has a pose 0.46 eV lower in rev-vdW-DF2 that counts as broken, though its Si–I distance is only 3.31 Å, so its energy depends on where a bond is taken to end.", "rev-vdW-DF2": 1.07, "r²SCAN+rVV10": 1.3, "optB88-vdW": 0.97, "RPBE": 0.84}, {"member": "ZrSi₂(021)", "note": "cyclo[C(CH3)(SiI3)CHCHCHCH]* is taken as it lands from the gas, with no full bond from its Si to the slab. A form with one may be much lower, and may be the one in which it lands on another face.", "r²SCAN+rVV10": 1.27, "optB88-vdW": 0.95, "RPBE": 0.95}]}]}